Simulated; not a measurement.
{"material": "Os", "structure_type": "hcp", "space_group": "P6_3/mmc (194)", "method": "Plane-wave PAW DFT, on a perfect, fully ordered crystal. r²SCAN, PBEsol and RPBE each relaxed it at 0 K within its space group, and searched its primitive cell for a lower electronic or magnetic state. Each keeps its own lattice. The main method is r²SCAN, whose lattice and moments any further method takes, with no such search. Spin–orbit coupling is left out unless it's named. The linearised Boltzmann equation was solved with harmonic phonons and their couplings from density-functional perturbation theory. It leaves out thermal expansion, anharmonicity, defects, and scattering by other electrons or by spins. A mean resistivity is that of the mean conductivity. A mean free path is the Fermi surface's ρλ over the resistivity, unless it's weighted by the current.", "lab_check": "This method passed its lab check on elemental metals. At room temperature the main method differed from the measured phonon-limited resistivities of 7 nonmagnetic cubic metals by 8% on average (6 too low), and gave no value for one hexagonal one. In the one magnet, whose scattering by spins it leaves out, it was 55% too low. It differed from less certain values for Ru by 13% on average (all too low).", "conventional_cell_by_method": {"r²SCAN": {"a_A": 2.738, "c_A": 4.3175}, "PBEsol": {"a_A": 2.7287, "c_A": 4.3083}, "RPBE": {"a_A": 2.7639, "c_A": 4.3605}}, "primitive_cell_in_r²SCAN": {"vectors_A": [[2.738, 0.0, 0.0], [-1.369, 2.3712, 0.0], [0.0, 0.0, 4.3175]], "fractional_sites": [["Os", 0.3333, 0.6667, 0.75], ["Os", 0.6667, 0.3333, 0.25]]}, "by_method": {"r²SCAN": {"resistivity_uohm_cm": {"295 K": {"along a": 8.43, "along c": 5.64, "mean": 7.24}, "373 K": {"along a": 10.9, "along c": 7.28, "mean": 9.34}, "673 K": {"along a": 20.0, "along c": 13.4, "mean": 17.2}}, "at_295_K": {"mean_free_path_nm": {"along a": 7.74, "along c": 7.71}, "current_weighted_mean_free_path_nm": {"along a": 8.44, "along c": 8.27}}, "on_the_0_K_Fermi_surface": {"electron_phonon_coupling": 0.439, "transport_coupling": {"along a": 0.512, "along c": 0.474}, "log_mean_phonon_meV": 19.8, "squared_plasma_energy_eV2": {"along a": 65.3, "along c": 91.8}}}, "PBEsol": {"resistivity_uohm_cm": {"295 K": {"along a": 7.81, "along c": 5.31, "mean": 6.75}, "373 K": {"along a": 10.1, "along c": 6.86, "mean": 8.73}, "673 K": {"along a": 18.6, "along c": 12.6, "mean": 16.1}}, "at_295_K": {"mean_free_path_nm": {"along a": 8.2, "along c": 8.14}, "current_weighted_mean_free_path_nm": {"along a": 8.93, "along c": 8.73}}, "on_the_0_K_Fermi_surface": {"electron_phonon_coupling": 0.411, "transport_coupling": {"along a": 0.474, "along c": 0.438}, "log_mean_phonon_meV": 20.1, "squared_plasma_energy_eV2": {"along a": 65.1, "along c": 90.1}}}, "RPBE": {"resistivity_uohm_cm": {"295 K": {"along a": 9.03, "along c": 6.11, "mean": 7.79}, "373 K": {"along a": 11.6, "along c": 7.86, "mean": 10.0}, "673 K": {"along a": 21.4, "along c": 14.4, "mean": 18.4}}, "at_295_K": {"mean_free_path_nm": {"along a": 7.31, "along c": 7.25}, "current_weighted_mean_free_path_nm": {"along a": 7.98, "along c": 7.79}}, "on_the_0_K_Fermi_surface": {"electron_phonon_coupling": 0.433, "transport_coupling": {"along a": 0.503, "along c": 0.466}, "log_mean_phonon_meV": 18.9, "squared_plasma_energy_eV2": {"along a": 60.2, "along c": 83.8}}}, "r²SCAN with spin–orbit coupling": {"resistivity_uohm_cm": {"295 K": {"along a": 9.56, "along c": 6.27, "mean": 8.14}, "373 K": {"along a": 12.3, "along c": 8.08, "mean": 10.5}, "673 K": {"along a": 22.8, "along c": 14.9, "mean": 19.3}}, "at_295_K": {"mean_free_path_nm": {"along a": 7.21, "along c": 7.2}, "current_weighted_mean_free_path_nm": {"along a": 7.64, "along c": 7.43}}, "on_the_0_K_Fermi_surface": {"electron_phonon_coupling": 0.433, "transport_coupling": {"along a": 0.51, "along c": 0.472}, "log_mean_phonon_meV": 19.8, "squared_plasma_energy_eV2": {"along a": 58.0, "along c": 83.3}}}}, "mean_resistivity_at_295_K": {"range_across_methods_as_percent_of_their_mean": 19.0, "over_copper's_in_the_same_functional": {"r²SCAN": 4.36, "PBEsol": 4.16, "RPBE": 4.17, "r²SCAN with spin–orbit coupling": 4.91}}, "convergence_in_r²SCAN_at_295_K": {"meshes": {"electrons": [24, 24, 15], "phonons": [6, 6, 3], "scattering": [24, 24, 16]}, "compared_with": {"electrons": [36, 36, 20], "phonons": [9, 9, 5], "scattering": [34, 34, 24]}, "largest_change_of_the_resistivity_along_an_axis_percent": -0.3}, "run_times": ["r²SCAN relaxation of the crystal, with a search for lower electronic states, in the DFT code (2 atoms): 29 s on 16 vCPUs (AMD EPYC).", "PBEsol relaxation of the crystal, with a search for lower electronic states, in the DFT code (2 atoms): 20 s on 32 vCPUs (AMD EPYC).", "RPBE relaxation of the crystal, with a search for lower electronic states, in the DFT code (2 atoms): 26 s on 32 vCPUs (AMD EPYC).", "r²SCAN phonons and phonon-limited resistivity, in the DFT code, 3 runs (2 atoms): 274 to 1,106 s each on 32 vCPUs (AMD EPYC).", "PBEsol phonons and phonon-limited resistivity, in the DFT code, 2 runs (2 atoms): 185 to 212 s each on 32 vCPUs (AMD EPYC).", "RPBE phonons and phonon-limited resistivity, in the DFT code, 2 runs (2 atoms): 176 to 188 s each on 32 vCPUs (AMD EPYC, Intel Xeon).", "r²SCAN with spin–orbit coupling phonons and phonon-limited resistivity, in the DFT code, 2 runs (2 atoms): 815 to 1,157 s each on 32 vCPUs (AMD EPYC)."]}